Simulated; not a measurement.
{"formula": "B2O3", "space_group": "C2/m", "property": "orbital make-up of the electronic states", "method": {"name": "r²SCAN+rVV10, with Löwdin's projections of the states", "program": "our DFT code", "known_error": "In our tests on 61 crystals, our DFT code and VASP agreed within 0.05 eV on a centre and 1 point on a share nine times in ten, but another choice of orbitals often changes a share by 10 to 60% of itself, and typically moves a centre by 0.1 eV, or by 0.3 for an early metal's d and 0.7 for a metal's p."}, "notes": ["Our DFT code projects the states on free atoms' orbitals, made orthogonal by Löwdin's method, and our own script averages over energy, so counts and shares are approximate.", "A shell's centre is the mean energy of the middle 80% of its filled states, over all its element's atoms, and its marks are the means around their 10% and 90% points. Its count includes its share of the bonds, so a formally empty shell has one too.", "What a shell has below the lowest energy that is counted, as in the 2s bands of N, O and F, is left out, so its count can be short.", "Energies are from the valence-band top, and states are counted down to −12 eV. A shell may have gaps between its marks, so its centre is a mean and needn't be a level. Weight in a distant band can pull a mark far out, and the centre too.", "The shares of the highest filled and the lowest empty state are means over any states that are degenerate with them. Those within 0.3 eV can differ, since a flatter band nearby can outweigh that state.", "The rest of the states lies in shells that aren't named, such as most elements' outer s, or in no orbital, as between the atoms.", "The remaining notes are on the crystal's structure and ground state.", "The gap in r²SCAN+rVV10 is typically 20 to 30% too narrow, by our tests."], "structure": {"cell": {"a": 10.559, "b": 2.396, "c": 7.39, "beta": 94.79}, "sites": [["B", "4i", 0.1355, 0, 0.3215], ["B", "4i", 0.3367, 0, 0.1619], ["O", "4i", 0.1291, 0, 0.9148], ["O", "4i", 0.2628, 0, 0.3039], ["O", "4i", 0.429, 0, 0.6685]], "relaxed_in": "r²SCAN+rVV10", "starting_structure": "a calculated one from the Alexandria database"}, "values": {"filled_shells": {"B 2p": {"electrons_per_atom": 1.1, "centre_eV": -6.24, "lower_mark_eV": -9.0, "upper_mark_eV": -3.6}, "O 2p": {"electrons_per_atom": 4.9, "centre_eV": -4.41, "lower_mark_eV": -8.9, "upper_mark_eV": -1.5}}, "shares_within_0.3_eV_of_the_valence_band_top_percent": {"O 2p": 98, "B 2p": 1, "the rest": 1}, "shares_within_0.3_eV_of_the_conduction_band_bottom_percent": {"B 2p": 96, "O 2p": 2, "the rest": 2}, "shares_of_the_highest_filled_state_percent": {"O 2p": 99, "B 2p": 1, "the rest": 1}, "shares_of_the_lowest_empty_state_percent": {"B 2p": 97, "O 2p": 1, "the rest": 2}}, "ground_state": {"method": "r²SCAN+rVV10", "program": "our DFT code", "energy_above_hull_meV_per_atom": 119, "magnetic_order": "none"}, "notes_on_the_results": {"notes": ["The remaining notes are on the crystal's structure and ground state.", "The crystal lies 119 meV per atom above another structure of this formula, a measured one (COD 2105403) in space group Cmc2_1, whose strongest bonds, judged by their lengths, form a three-dimensional network."]}, "run_times": {"this_property": ["Our DFT code, r²SCAN+rVV10 single point with density of states (10 atoms, 484 k-points, 4,608-point k-mesh for the density of states): 20 s on 16 vCPUs (Intel Xeon)."]}}